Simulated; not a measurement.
{"formula": "PaOBr2", "space_group": "R3m", "property": "orbital make-up of the electronic states", "method": {"name": "r²SCAN+rVV10, with Löwdin's projections of the states", "program": "our DFT code", "known_error": "In our tests on 61 crystals, our DFT code and VASP agreed within 0.05 eV on a centre and 1 point on a share nine times in ten, but another choice of orbitals often changes a share by 10 to 60% of itself, and typically moves a centre by 0.1 eV, or by 0.3 for an early metal's d and 0.7 for a metal's p."}, "notes": ["Our DFT code projects the states on free atoms' orbitals, made orthogonal by Löwdin's method, and our own script averages over energy, so counts and shares are approximate.", "A shell's centre is the mean energy of the middle 80% of its filled states, over all its element's atoms, and its marks are the means around their 10% and 90% points. Its count includes its share of the bonds, so a formally empty shell has one too.", "What a shell has below the lowest energy that is counted, as in the 2s bands of N, O and F, is left out, so its count can be short.", "Energies are from the Fermi level, and states are counted down to −12 eV. A shell may have gaps between its marks, so its centre is a mean and needn't be a level. Weight in a distant band can pull a mark far out, and the centre too.", "In reality the 5f states of Pa are much changed by spin–orbit coupling and by correlation, which are left out, so their figures are only a rough guide.", "Densities of states are of both spins, and are converged to about 5%, except beside narrow peaks and in dips. Those at the Fermi level are averaged over about 0.1 eV, so beside a steep edge they take in its tail.", "Most metals' empty p shells aren't projected on, so their neighbours' counts and shares take in part of that weight.", "The d shell of Pa is wide enough to take in part of the neighbours' states, so its weight in the filled states and at the Fermi level can be too high.", "These states are calculated without spin–orbit coupling, which would split Br 4p.", "The remaining notes are on the crystal's structure and ground state.", "Few compounds of Pa have been made, so a missing competing phase is likelier than usual.", "A partly filled 5f shell has several states in r²SCAN, and a calculation can end in one that is up to 0.1 eV per atom above the lowest, with another gap and another ranking of the magnetic orders.", "r²SCAN+rVV10 can give a metal moments that are too large, or that the real one lacks, and can choose the wrong order."], "caution": "The crystal's structure or ground state is in some doubt; see the notes after the results.", "values": {"filled_shells": {"Pa 6d": {"electrons_per_atom": 1.7, "centre_eV": -5.59, "lower_mark_eV": -7.2, "upper_mark_eV": -2.6}, "Pa 5f": {"electrons_per_atom": 1.7, "centre_eV": -2.56, "lower_mark_eV": -6.2, "upper_mark_eV": -0.4}, "O 2p": {"electrons_per_atom": 4.5, "centre_eV": -5.93, "lower_mark_eV": -7.2, "upper_mark_eV": -3.7}, "Br 4p": {"electrons_per_atom": 5.2, "centre_eV": -4.08, "lower_mark_eV": -5.5, "upper_mark_eV": -3.1}}, "states_at_the_fermi_level_per_eV_per_atom": 0.046, "mean_states_per_eV_per_atom_in_ranges_from_the_fermi_level": {"−1.5 to 0 eV": 0.17, "−0.3 to 0 eV": 0.098, "0 to 0.3 eV": 0.43, "0 to 1.5 eV": 1.9}, "shares_at_the_fermi_level_percent": {"Pa 5f": 90, "Pa 6d": 6, "Br 4p": 3, "O 2p": 1}, "states_at_the_fermi_level_per_eV_per_atom_of_its_element": {"Pa 6d": 0.01, "Pa 5f": 0.16, "O 2p": 0.002, "Br 4p": 0.002}}, "structure": {"cell": {"a": 3.834, "c": 22.302}, "sites": [["Pa", "3a", 0, 0, 0], ["O", "3a", 0, 0, 0.3333], ["Br", "3a", 0, 0, 0.5703], ["Br", "3a", 0, 0, 0.763]], "relaxed_in": "r²SCAN+rVV10", "starting_structure": "a calculated one from the Alexandria database"}, "ground_state": {"method": "r²SCAN+rVV10", "program": "our DFT code", "energy_above_hull_meV_per_atom": 0, "magnetic_order": "ferromagnetic", "kind_of_order_is_decided_in_this_method": false}, "notes_on_the_results": {"notes": ["Within 1.5 eV of the Fermi level the density of states, per eV and atom and averaged over about 0.1 eV, is highest (3.54) at +0.70 eV. It stays above half of that from +0.53 to +1.43 eV. Unaveraged, it is under 0.002, as in a gap or a very light band, from about −2.52 to −0.78 eV.", "The remaining notes are on the crystal's structure and ground state.", "The ground state's moments on protactinium are the spins alone, without the orbital moments that spin–orbit coupling brings. The real moments on protactinium, and their order, may be quite different, or they may vanish.", "The magnetic order is undecided, since the lowest states are too close to rank with confidence.", "r²SCAN puts the filled 5f levels of protactinium too high and the empty ones too low, which can close a gap, and then makes its magnetic order unreliable. Such salts are usually insulators, so the real crystal may well have a gap.", "Spin–orbit coupling takes the ground state's density of states at the Fermi level from 0.05 to 0.11 per eV per atom."]}, "run_times": {"this_property": ["Our DFT code, r²SCAN+rVV10 single point with density of states (4 atoms, 9×9×9 k-mesh, 20×20×20 k-mesh for the density of states, spin-polarised): 69 s on 16 vCPUs (Intel Xeon)."]}}